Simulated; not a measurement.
{"film": "amorphous InGaZnO₄ of low density (5.53 g/cm³)", "defect": "an oxygen vacancy", "method": "Plane-wave PAW DFT in VASP 6.6.1, with the potentials In_d, Ga_d_GW, Zn, O and H, at 450 eV, in a periodic amorphous cell of about 72 metal atoms, made self-consistent at the one k-point (¼, ¼, ¼). Each run begins with a rough one in PBEsol, which in a charged cell gives a BRMIX warning, as it starts from neutral atoms. Every run is a single point at a structure that r²SCAN relaxed in our DFT code, in a cell that a learned potential had quenched. A defect's structure is a minimum from a search about one site. It needn't be the lowest there, nor its charge the stable one. The cell has one defect for about 100 O, and a uniform background cancels any charge. Its O are matched to the perfect film's by the least movement, which also names any vacant site, and a distance from the defect is from the nearest of that site and its H. r²SCAN and LAK are meta-GGAs, and HSE06 is a screened hybrid. A quadrupole coupling, as NMR sees it, is C_Q = eQV_zz/h, where V_zz is the largest principal value in size of the electric field gradient at the nucleus, with the atoms at rest and no spin. η is that tensor's asymmetry, from 0 to 1, and near 1 the sign of C_Q means little. Q is 2.85783 for ²H, −25.58 for ¹⁷O, 772 for ¹¹⁵In, 107 for ⁷¹Ga and 122 for ⁶⁷Zn, in mb (Pyykkö, Mol. Phys. 116, 1328, 2018), the last good to 8%. The cores are frozen, so their polarisation is left out. The atoms described are any H, any hydroxyl's O, the nearest metal to any H on metal and, where electrons are trapped, the nearby metal or pair of metals whose spheres gain most s electrons in r²SCAN. Beside an H, those must also match the metals that hold the electrons in our DFT code. If that leaves no O or no metal, the most changed one is added, which is that within 4 Å whose 1s level the defect moves most, up or down. In, Ga and Zn count as bonded to O within 2.65, 2.35 and 2.5 Å, and to H within 2.45, 2.2 and 2.25, and H to O within 1.3.", "film's_making": "The film is modelled by 8 cubic, periodic and stoichiometric cells of 168 atoms, with no surface and no hydrogen of their own. A learned potential cooled each from a melt, at 10 K/ps from 1,900 to 700 K, in a swollen box that it then released, which left it less dense, with wider voids. r²SCAN relaxed the cells to zero pressure, though a cube keeps a shear stress of about 1 GPa, and aged them: it put a vacancy (neutral, and +2) or a proton at each O, or a hydride beside each metal atom, relaxed, undid that and relaxed again, and kept any form that was over 0.04 eV lower with no O–O or metal–metal bond. A wider search can still find lower ones. A sputtered or ALD film isn't made so, and its structure may differ.", "known_errors": "Against PySCF's r²SCAN with all electrons in 11 small molecules, the gradients at In, Ga and Zn were on average 10 to 12% too small with the usual potentials, and 2 to 4% with semicore ones, which free the next s and p shells. With either they were about 4% too small at O, and 3% too large at H. In four cells of amorphous InGaZnO₄, semicore potentials raised In's by 10%, Ga's by 9% and Zn's by 4%. No value here is corrected for that. In five defects' cells with the usual potentials, a cutoff of 600 eV or four k-points moved an element's in r²SCAN by under 1% on average. No larger cell was tried, and no second code has repeated a film.", "lab_check": "Against seven measured couplings of Zn, Ga and O in crystalline oxides and hydroxides, r²SCAN's median miss was 20%, which misses our bar of 15%, LAK's 20% and HSE06's 18%. r²SCAN's were 20 to 26% too small at three Ga, 43% at the one Zn, and up to 17% too large at three O. With semicore potentials, which we tried afterwards, its median miss was 18%. We found none at In or H, or in a film.", "series": "Quadrupole couplings: oxygen vacancies in amorphous InGaZnO₄ of low density (5.53 g/cm³)", "cell": {"name": "cell 8, site 88", "atoms_with_no_defect": "In24 Ga24 Zn24 O96", "side_Å": 13.19, "film's_density_g/cm³": 5.53}, "charge": "+2", "metals_about_the_vacant_site_in_the_perfect_film": "InGa2", "atoms_within_4_Å_of_the_defect_or_described_below,_by_their_numbers_in_this_cell,_xyz_in_Å": "the vacant site: 0.00 0.00 0.00; In 9: 1.05 1.58 0.81; O 155: 1.29 1.84 -1.17; Ga 33: -2.29 1.01 0.60; O 88: 2.27 -0.85 -0.92; Ga 38: 0.89 -1.82 -1.65; O 77: 1.08 0.32 2.36; O 129: -0.37 -0.81 -2.52; O 79: -2.11 -0.44 1.75; O 104: -1.09 2.24 1.41; O 140: -2.90 0.42 -0.95; O 154: 0.83 -3.13 -0.41; In 10: -0.59 -0.63 3.20; Zn 62: -2.26 -0.64 -2.41; In 17: 2.74 0.76 -2.23; O 86: -1.20 3.19 -1.32; Ga 47: 0.49 3.30 -1.98", "nuclei": [{"nucleus": "¹⁷O of atom 104", "is": "the most changed O within 4 Å", "neighbours_(and_how_many_O_each_metal_has)": "Ga at 1.90 Å (4 O), Ga at 1.95 Å (4 O), Zn at 2.09 Å (4 O), In at 2.31 Å (4 O)", "from_the_defect_Å": 2.86, "in_the_perfect_film": "Ga at 1.90 Å (4 O), Ga at 1.97 Å (4 O), Zn at 2.09 Å (4 O), In at 2.36 Å (5 O)", "moved_from_there_Å": 0.18, "in_the_perfect_film_in_r²SCAN": {"C_Q_MHz": -2.4, "η": 0.45}, "C_Q_MHz": {"r²SCAN": -2.25, "LAK": -2.18, "HSE06": -2.31}, "η": {"r²SCAN": 0.93, "LAK": 0.97, "HSE06": 0.97}}, {"nucleus": "⁷¹Ga of atom 33", "is": "the most changed metal within 4 Å", "neighbours": "O at 1.76, 1.86, 1.90 and 2.13 Å; nearest metal Zn at 2.76 Å", "from_the_defect_Å": 2.57, "in_the_perfect_film": "O at 1.78, 1.82, 1.84 and 1.97 Å; nearest metal In at 3.03 Å", "moved_from_there_Å": 0.82, "in_the_perfect_film_in_r²SCAN": {"C_Q_MHz": -21.4, "η": 0.92}, "C_Q_MHz": {"r²SCAN": 42.5, "LAK": 42.8, "HSE06": 44.1}, "η": {"r²SCAN": 0.73, "LAK": 0.73, "HSE06": 0.75}}], "other_atoms_within_4_Å": {"columns": "the atom (and its neighbours), its distance from the defect in Å, C_Q in MHz in the perfect film in r²SCAN, the same here in r²SCAN, LAK and HSE06, and η here in r²SCAN", "rows": ["In 9 (4 O, was 5 O) 2.06 471 -422 -415 -451 0.96", "O 155 (In2Ga, was In2Ga2) 2.53 2.23 5.44 5.02 5.71 0.74", "O 88 (In2Ga) 2.59 4.36 -3.26 -3.06 -3.38 0.85", "Ga 38 (4 O) 2.61 -12.1 -19.5 -19.5 -20.5 0.84", "O 77 (In2Zn) 2.62 -3.81 -4.37 4.10 -4.63 0.98", "O 129 (InGaZn) 2.67 5.68 5.12 4.77 5.34 0.70", "O 79 (In2Ga) 2.77 5.39 5.71 5.30 5.91 0.43", "O 140 (GaZn2) 3.08 5.18 5.60 5.18 5.76 0.71", "O 154 (Ga2Zn) 3.27 5.34 6.06 5.66 6.28 0.14", "In 10 (5 O) 3.31 307 328 322 347 0.35", "Zn 62 (4 O) 3.36 17.7 20.8 21.2 21.4 0.41", "In 17 (5 O) 3.61 204 164 161 178 0.97", "O 86 (GaZn2) 3.66 4.35 4.17 3.86 4.32 0.66", "Ga 47 (4 O) 3.88 18.7 14.6 14.6 15.2 0.59"]}, "run_times": ["r²SCAN ground state, with core levels and field gradients, in VASP, 2 runs (167 to 168 atoms): 572 to 925 s each on 16 vCPUs (AMD EPYC).", "LAK ground state, with core levels and field gradients, in VASP (167 atoms): 712 s on 16 vCPUs (Intel Xeon).", "HSE06 ground state, with core levels and field gradients, in VASP (167 atoms): 3,806 s on 16 vCPUs (AMD EPYC)."]}